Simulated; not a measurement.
{"formula": "GaF3", "space_group": "Fd-3m", "property": "effective masses", "method": {"name": "r²SCAN without spin–orbit coupling or phonons, as the bare bands' conductivity masses, averaged over each edge's carriers at 300 K", "program": "The DFT code and BoltzTraP2 26.3.1", "known_error": "We have no test on bands as narrow as its holes', whose masses depend strongly on the functional, and whose real carriers often hop as small polarons, while in our tests the electrons' masses of 12 semiconductors were 8% off HSE06's."}, "notes": ["The distance to the next band is the least at one k-point, among the states within 0.1 eV of the edge.", "Coordinates of k are in the reciprocal axes of the conventional cell.", "The remaining notes are on the crystal's structure and ground state.", "The gap of a halide in r²SCAN is typically 25 to 35% too narrow, by our tests."], "structure": {"origin_choice": 2, "cell": {"a": 10.056}, "sites": [["Ga", "16c", 0, 0, 0], ["F", "48f", 0.3135, 0.125, 0.125]], "relaxed_in": "r²SCAN", "starting_structure": "a calculated one from the Open Quantum Materials Database"}, "values": {"electron_mass_mₑ": 0.53, "electron_density_of_states_mass_mₑ": 0.53, "effective_density_of_conduction_states_at_300_K_per_cm3": 9.6e+18, "conduction_bottom_at": "Γ", "distance_to_the_next_conduction_band_eV": 4.23, "hole_mass_mₑ": 8.6, "hole_density_of_states_mass_mₑ": 22, "effective_density_of_valence_states_at_300_K_per_cm3": 2.6e+21, "valence_top_at": "near k = (0.66, 0.66, 0)", "distance_to_the_next_valence_band_eV": 0.0}, "ground_state": {"method": "r²SCAN", "program": "dft", "energy_above_hull_meV_per_atom": 17, "magnetic_order": "none"}, "notes_on_the_results": {"notes": ["The remaining notes are on the crystal's structure and ground state.", "The crystal lies 17 meV per atom above another structure of this formula, a measured one (COD 8100893) in space group R-3c."]}, "run_times": {"this_property": ["r²SCAN single point with band energies, 3 runs (16 atoms, 4×4×4 k-mesh): from 7 s (bands at 1 k-point) to 12 s (bands at 32 k-points) on 4 vCPUs (AMD EPYC), summing to 27 s.", "r²SCAN single point with band energies, 3 runs (16 atoms, 4×4×4 k-mesh): from 10 s (bands at 96 k-points) to 15 s (bands at 320 k-points) on 16 vCPUs (AMD EPYC), summing to 36 s.", "BoltzTraP2, band interpolation and Boltzmann transport (16 atoms, 10 bands, 104 irreducible k-points): 7 s on 4 vCPUs (Intel Xeon).", "Together these used 12 vCPU-minutes."]}}